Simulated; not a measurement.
{"material": "VZn₃ on ZnO(000-1)", "family": "contacts to zinc oxide and gallium oxide", "design": {"semiconductor": "ZnO", "face": "(000-1)", "contact": "VZn3"}, "name": "VZn₃ on ZnO(000-1)", "semiconductor": "ZnO", "semiconductor_face": "(000-1)", "contact": "VZn3", "contact_structure": "relaxed from COD 1527225", "contact_space_group": "Pm-3m", "spin": "none, so any magnetic order is left out", "terminating_element": null, "segregated_element": null, "method": "Periodic cells of alternating semiconductor and contact, each with two interfaces and its own orientation of the contact, which takes the strain. The learned potential PET-MAD chose each cell's endings and arrangement. Our DFT code then relaxed all but the semiconductor's middle in r²SCAN (PAW, 480 eV). A barrier joins r²SCAN's Fermi level to the bulk's HSE06 band edges through the electrostatic potential in that middle, with spin–orbit coupling in the valence edge. It is the named face's, and the interface energy is the mean of that face's and the opposite one's. The interface energy is against the bulk semiconductor and the strained contact, whose strain energy is the learned potential's, at the chemical potentials given, which are in the middle of any range that is left free, and against the pure element for any added atoms. That with no reservoir has each cell at the potentials that favour it least, of those that the two crystals allow. A relaxation has settled once its forces are under 0.12 eV/Å and the next step promises under 0.03 eV, or once they are under 0.35 eV/Å and two steps have gained under 0.03 eV.", "check_against_measurements": {"summary": "This method failed its comparison with measurements on such contacts. Against published electron barriers of 28 contacts on ZnO and β-Ga₂O₃, it was 0.57 eV off (root mean square), and 0.28 eV too low on average. The difference between two contacts was 0.75 eV off, which is worse than the 0.25 eV of predicting none, as it makes barriers vary with the metal far more than measured ones do. Compounds and interface energies are unchecked. That comparison came before the search was made to favour stoichiometric faces, and a rerun of most of its cases was still worse than predicting none. The calculated gaps of ZnO and β-Ga₂O₃ are only 2.50 and 4.19 eV, against a measured 3.35 (as quoted in Allen's thesis, University of Canterbury, 2008) and 4.88 (as quoted by Mock et al., Physical Review B 96, 245205, 2017), so hole barriers are probably too low. So these values are this method's, and aren't known to be a real contact's.", "properties": {}}, "notes": ["on this polar face the barrier is rough, as the potential's slope in the semiconductor's middle is followed in a straight line to the face", "every interface is clean and at 0 K; the search lets the outer 3 to 4 Å of each crystal mix, which for a reactive metal can take up most or all of the contact, as that may be only 11 Å thick", "the search is short and can miss the lowest arrangement, and the barriers have no image lowering or band bending", "the k-mesh is shifted to leave out the zone's centre, so states at a band's very edge aren't sampled; a negative barrier means that the Fermi level lies in the band, and its size is rough", "VASP supplied the band edges' small steps from the k-mesh to the true extrema, and the spin–orbit shift", "in choosing the cells, any more or less O than a stoichiometric face has was priced at whichever end of the semiconductor's range of chemical potentials favours it least", "the search could add or remove outer atoms, so the element that meets the contact needn't be the one that usually ends this face"], "caution": "Some of these results are doubtful; see the notes after them.", "electron_barrier_eV": 0.5, "hole_barrier_eV": 2.0, "hse06_band_gap_eV": 2.5, "interface_energy_J_per_m2": 0.99, "interface_energy_with_no_reservoir_J_per_m2": 1.05, "values_are": "means over the cells", "cells_without_a_result": 0, "barrier_standard_error_eV": 0.35, "barrier_standard_error_is": "from these cells' scatter", "chemical_potentials_against_the_elements_eV": {"Zn": -0.06, "O": -3.22, "V": -0.17}, "cells": [{"contact_face": "(100)", "contact_strains_percent": [4.9, 1.0], "area_angstrom2": 45.4, "formula": "O43V10Zn75", "electron_barrier_eV": 0.15, "hole_barrier_eV": 2.35, "interface_energy_J_per_m2": 1.02, "rough_electron_barrier_at_the_opposite_face_eV": -0.4, "k_mesh": [6, 4, 1], "largest_force_eV_per_angstrom": 0.104, "relaxation_settled": true, "thickest_mixed_layer_angstrom": 0.0, "contact_atoms": 45, "contact_atoms_over_3.6_angstrom_from_the_semiconductors": 31, "structure_from_the_learned_potential": {"lattice_angstrom": [[4.858, 2.805, 0.0], [-6.478, 5.61, 0.0], [0.527, -0.577, 35.813]], "species": ["Zn", "Zn", "Zn", "Zn", "Zn", "Zn", "V", "O", "O", "O", "Zn", "Zn", "Zn", "O", "O", "Zn", "Zn", "O", "O", "O", "Zn", "Zn", "Zn", "Zn", "Zn", "Zn", "Zn", "O", "O", "O", "O", "O", "Zn", "Zn", "Zn", "Zn", "Zn", "O", "O", "O", "O", "O", "Zn", "Zn", "Zn", "Zn", "Zn", "O", "O", "O", "O", "O", "Zn", "Zn", "Zn", "Zn", "Zn", "O", "O", "O", "O", "O", "Zn", "Zn", "Zn", "Zn", "Zn", "O", "O", "O", "O", "O", "Zn", "Zn", "Zn", "Zn", "Zn", "O", "O", "O", "O", "O", "Zn", "Zn", "Zn", "Zn", "Zn", "O", "O", "O", "O", "O", "Zn", "Zn", "Zn", "Zn", "Zn", "Zn", "Zn", "V", "Zn", "Zn", "V", "V", "Zn", "Zn", "Zn", "Zn", "Zn", "Zn", "V", "V", "V", "Zn", "Zn", "Zn", "Zn", "Zn", "Zn", "Zn", "Zn", "Zn", "V", "V", "V", "Zn", "Zn", "Zn"], "cartesian_positions_angstrom": [[-4.499, 5.766, -12.202], [0.498, 2.513, -12.258], [2.863, 3.877, -12.169], [-2.178, 6.89, -12.214], [-0.889, 4.711, -12.329], [-3.225, 3.516, -12.136], [-0.037, 0.275, -10.528], [1.544, 0.785, -10.092], [-1.862, 7.021, -10.134], [3.412, 3.995, -9.957], [0.809, 4.707, -10.417], [-1.527, 3.3, -10.223], [1.653, 0.938, -8.08], [-0.01, 5.676, -7.503], [-1.601, 2.854, -7.492], [3.218, 3.76, -7.938], [-1.632, 6.535, -8.162], [-3.224, 5.557, -7.59], [0.008, -0.004, -7.505], [1.594, 2.801, -7.499], [-3.262, 3.693, -8.301], [0.02, 3.799, -8.186], [-3.231, 5.591, -5.568], [-1.62, 2.834, -5.496], [-0.002, 5.632, -5.518], [0.009, -0.009, -5.502], [1.608, 2.803, -5.485], [1.637, 0.926, -4.932], [-3.243, 3.749, -4.913], [-1.638, 6.539, -4.923], [3.242, 3.752, -4.932], [0.005, 3.76, -4.914], [1.619, 0.935, -2.929], [-3.239, 3.74, -2.929], [-1.619, 6.545, -2.929], [3.239, 3.74, -2.929], [0.0, 3.74, -2.929], [-3.239, 5.61, -2.296], [-1.619, 2.805, -2.296], [0.0, 5.61, -2.296], [0.0, 0.0, -2.296], [1.619, 2.805, -2.296], [-3.239, 5.61, -0.316], [-1.619, 2.805, -0.316], [0.0, 5.61, -0.316], [0.0, 0.0, -0.316], [1.619, 2.805, -0.316], [1.619, 0.935, 0.316], [-3.239, 3.74, 0.316], [-1.619, 6.545, 0.316], [3.239, 3.74, 0.316], [0.0, 3.74, 0.316], [1.619, 0.935, 2.296], [-3.239, 3.74, 2.296], [-1.619, 6.545, 2.296], [3.239, 3.74, 2.296], [0.0, 3.74, 2.296], [-3.239, 5.61, 2.929], [-1.619, 2.805, 2.929], [0.0, 5.61, 2.929], [0.0, 0.0, 2.929], [1.619, 2.805, 2.929], [-3.239, 5.606, 4.894], [-1.623, 2.8, 4.897], [-0.005, 5.608, 4.899], [0.002, -0.007, 4.899], [1.619, 2.798, 4.897], [1.621, 0.93, 5.55], [-3.241, 3.739, 5.544], [-1.625, 6.54, 5.554], [3.239, 3.735, 5.539], [-0.001, 3.736, 5.535], [-0.001, 3.732, 7.492], [3.245, 3.727, 7.497], [-3.243, 3.741, 7.502], [-4.849, 6.534, 7.509], [-1.639, 6.531, 7.517], [-0.004, 5.604, 8.139], [-1.623, 2.796, 8.141], [1.619, 2.801, 8.151], [-6.47, 5.602, 8.155], [-3.249, 5.594, 8.215], [-0.004, 5.611, 10.086], [-1.612, 2.778, 10.086], [1.627, 2.838, 10.099], [-6.42, 5.609, 10.108], [-3.245, 5.58, 10.179], [-0.029, 3.744, 10.754], [3.278, 3.712, 10.756], [-1.616, 6.542, 10.753], [-3.249, 3.666, 10.841], [1.62, 0.982, 10.857], [-0.232, 4.077, 12.702], [3.365, 3.371, 12.707], [-1.655, 6.528, 12.722], [1.09, 1.712, 12.737], [-2.829, 2.925, 12.73], [-4.104, 5.128, 12.924], [-0.861, 2.323, 14.51], [1.569, 3.726, 14.547], [-3.531, 7.03, 14.538], [0.198, 6.026, 14.553], [-2.155, 4.67, 14.569], [-6.04, 5.579, 14.578], [-1.676, 6.523, 16.385], [-2.741, 2.8, 16.372], [1.028, 1.846, 16.36], [-0.307, 4.179, 16.388], [3.439, 3.27, 16.38], [-4.093, 5.13, 16.362], [-2.213, 4.669, 18.215], [1.576, 3.709, 18.201], [-5.989, 5.598, 18.181], [0.22, 6.068, 18.191], [-0.854, 2.322, 18.204], [-3.565, 6.994, 18.21], [-1.657, 6.556, 20.03], [-2.754, 2.784, 19.983], [1.025, 1.835, 20.044], [-0.3, 4.197, 20.004], [3.488, 3.244, 20.028], [-4.148, 5.135, 20.029], [-2.23, 4.662, 21.763], [1.611, 3.758, 21.816], [-5.999, 5.562, 21.982], [0.258, 6.064, 21.853], [-0.882, 2.306, 21.793], [-3.557, 7.01, 21.843]]}, "structure_relaxed_in_r2scan": {"lattice_angstrom": [[4.858, 2.805, 0.0], [-6.478, 5.61, 0.0], [0.514, -0.567, 35.784]], "species": ["Zn", "Zn", "Zn", "Zn", "Zn", "Zn", "V", "O", "O", "O", "Zn", "Zn", "Zn", "O", "O", "Zn", "Zn", "O", "O", "O", "Zn", "Zn", "Zn", "Zn", "Zn", "Zn", "Zn", "O", "O", "O", "O", "O", "Zn", "Zn", "Zn", "Zn", "Zn", "O", "O", "O", "O", "O", "Zn", "Zn", "Zn", "Zn", "Zn", "O", "O", "O", "O", "O", "Zn", "Zn", "Zn", "Zn", "Zn", "O", "O", "O", "O", "O", "Zn", "Zn", "Zn", "Zn", "Zn", "O", "O", "O", "O", "O", "Zn", "Zn", "Zn", "Zn", "Zn", "O", "O", "O", "O", "O", "Zn", "Zn", "Zn", "Zn", "Zn", "O", "O", "O", "O", "O", "Zn", "Zn", "Zn", "Zn", "Zn", "Zn", "Zn", "V", "Zn", "Zn", "V", "V", "Zn", "Zn", "Zn", "Zn", "Zn", "Zn", "V", "V", "V", "Zn", "Zn", "Zn", "Zn", "Zn", "Zn", "Zn", "Zn", "Zn", "V", "V", "V", "Zn", "Zn", "Zn"], "cartesian_positions_angstrom": [[-4.446, 5.732, -12.163], [0.51, 2.519, -12.227], [2.836, 3.878, -12.126], [-2.174, 6.833, -12.142], [-0.907, 4.682, -12.296], [-3.212, 3.484, -12.126], [-0.011, 0.315, -10.58], [1.569, 0.843, -10.134], [-1.827, 7.048, -10.157], [3.434, 4.016, -9.977], [0.796, 4.696, -10.41], [-1.527, 3.314, -10.218], [1.65, 0.938, -8.116], [-0.042, 5.679, -7.493], [-1.613, 2.861, -7.496], [3.212, 3.765, -7.966], [-1.65, 6.545, -8.202], [-3.232, 5.549, -7.601], [0.002, 0.004, -7.516], [1.598, 2.799, -7.498], [-3.289, 3.676, -8.299], [0.015, 3.8, -8.19], [-3.233, 5.593, -5.588], [-1.623, 2.836, -5.509], [-0.008, 5.634, -5.523], [0.006, -0.005, -5.522], [1.608, 2.803, -5.498], [1.634, 0.924, -4.924], [-3.245, 3.752, -4.904], [-1.645, 6.544, -4.914], [3.24, 3.752, -4.922], [0.003, 3.76, -4.906], [1.619, 0.935, -2.929], [-3.239, 3.74, -2.929], [-1.619, 6.545, -2.929], [3.239, 3.74, -2.929], [0.0, 3.74, -2.929], [-3.239, 5.61, -2.296], [-1.619, 2.805, -2.296], [0.0, 5.61, -2.296], [0.0, 0.0, -2.296], [1.619, 2.805, -2.296], [-3.239, 5.61, -0.316], [-1.619, 2.805, -0.316], [0.0, 5.61, -0.316], [0.0, 0.0, -0.316], [1.619, 2.805, -0.316], [1.619, 0.935, 0.316], [-3.239, 3.74, 0.316], [-1.619, 6.545, 0.316], [3.239, 3.74, 0.316], [0.0, 3.74, 0.316], [1.619, 0.935, 2.296], [-3.239, 3.74, 2.296], [-1.619, 6.545, 2.296], [3.239, 3.74, 2.296], [0.0, 3.74, 2.296], [-3.239, 5.61, 2.929], [-1.619, 2.805, 2.929], [0.0, 5.61, 2.929], [0.0, 0.0, 2.929], [1.619, 2.805, 2.929], [-3.241, 5.608, 4.9], [-1.625, 2.799, 4.902], [-0.007, 5.609, 4.906], [0.004, -0.006, 4.906], [1.619, 2.798, 4.902], [1.622, 0.93, 5.541], [-3.242, 3.74, 5.529], [-1.628, 6.54, 5.542], [3.24, 3.733, 5.526], [-0.002, 3.735, 5.518], [-0.003, 3.732, 7.489], [3.248, 3.725, 7.499], [-3.246, 3.743, 7.502], [-4.848, 6.538, 7.516], [-1.646, 6.534, 7.52], [-0.009, 5.604, 8.104], [-1.626, 2.795, 8.108], [1.617, 2.807, 8.127], [-6.468, 5.603, 8.134], [-3.251, 5.593, 8.195], [-0.016, 5.61, 10.066], [-1.62, 2.778, 10.069], [1.624, 2.854, 10.094], [-6.415, 5.612, 10.108], [-3.252, 5.573, 10.183], [-0.042, 3.748, 10.705], [3.283, 3.714, 10.712], [-1.623, 6.542, 10.712], [-3.255, 3.654, 10.778], [1.622, 1.0, 10.798], [-0.254, 4.075, 12.685], [3.373, 3.363, 12.688], [-1.668, 6.524, 12.705], [1.095, 1.716, 12.721], [-2.84, 2.908, 12.714], [-4.112, 5.122, 12.946], [-0.869, 2.319, 14.508], [1.564, 3.718, 14.551], [-3.537, 7.033, 14.558], [0.186, 6.015, 14.556], [-2.171, 4.668, 14.579], [-6.044, 5.579, 14.582], [-1.679, 6.527, 16.405], [-2.746, 2.787, 16.381], [1.011, 1.848, 16.379], [-0.314, 4.176, 16.4], [3.44, 3.263, 16.397], [-4.11, 5.125, 16.377], [-2.227, 4.663, 18.21], [1.57, 3.709, 18.214], [-5.995, 5.598, 18.209], [0.212, 6.063, 18.203], [-0.865, 2.316, 18.224], [-3.57, 6.991, 18.22], [-1.667, 6.55, 20.043], [-2.769, 2.788, 20.007], [1.027, 1.832, 20.069], [-0.311, 4.202, 20.015], [3.476, 3.237, 20.052], [-4.148, 5.129, 20.053], [-2.226, 4.662, 21.799], [1.595, 3.765, 21.873], [-6.012, 5.54, 22.118], [0.235, 6.062, 21.873], [-0.882, 2.298, 21.792], [-3.558, 7.002, 21.87]]}}, {"contact_face": "(111)", "contact_strains_percent": [4.9, 4.9], "area_angstrom2": 27.3, "formula": "O27V7Zn42", "electron_barrier_eV": 0.84, "hole_barrier_eV": 1.65, "interface_energy_J_per_m2": 0.96, "rough_electron_barrier_at_the_opposite_face_eV": -0.61, "k_mesh": [6, 6, 1], "largest_force_eV_per_angstrom": 0.105, "relaxation_settled": true, "thickest_mixed_layer_angstrom": 0.2, "contact_atoms": 25, "contact_atoms_over_3.6_angstrom_from_the_semiconductors": 15, "structure_from_the_learned_potential": {"lattice_angstrom": [[4.858, 2.805, 0.0], [-4.858, 2.805, 0.0], [2.941, 1.13, 36.077]], "species": ["Zn", "Zn", "Zn", "V", "Zn", "V", "V", "O", "O", "O", "Zn", "Zn", "O", "O", "O", "Zn", "Zn", "Zn", "Zn", "O", "O", "O", "Zn", "Zn", "Zn", "O", "O", "O", "Zn", "Zn", "Zn", "O", "O", "O", "Zn", "Zn", "Zn", "O", "O", "O", "Zn", "Zn", "Zn", "O", "O", "O", "Zn", "Zn", "Zn", "O", "O", "O", "Zn", "Zn", "Zn", "O", "O", "O", "Zn", "Zn", "Zn", "Zn", "Zn", "V", "V", "Zn", "Zn", "Zn", "V", "Zn", "Zn", "Zn", "V", "Zn", "Zn", "Zn"], "cartesian_positions_angstrom": [[-3.538, 0.835, -13.064], [1.379, 0.908, -13.034], [-1.186, 2.28, -13.028], [3.765, 2.304, -12.926], [2.054, 3.83, -10.608], [-0.13, 1.392, -10.838], [-1.546, 3.598, -10.858], [-0.717, -0.348, -11.03], [1.687, 1.012, -10.112], [0.053, 3.109, -9.968], [1.622, 0.949, -8.06], [0.015, 3.71, -8.029], [1.669, 2.816, -7.489], [-1.629, 2.8, -7.488], [-0.031, 0.004, -7.585], [-1.633, 0.976, -8.289], [-1.623, 2.802, -5.499], [-0.011, 0.008, -5.551], [1.634, 2.812, -5.496], [1.606, 0.934, -4.928], [-1.607, 0.937, -4.911], [0.002, 3.753, -4.932], [1.619, 0.935, -2.929], [-1.619, 0.935, -2.929], [0.0, 3.74, -2.929], [-1.619, 2.805, -2.296], [0.0, 0.0, -2.296], [1.619, 2.805, -2.296], [-1.619, 2.805, -0.316], [0.0, 0.0, -0.316], [1.619, 2.805, -0.316], [1.619, 0.935, 0.316], [-1.619, 0.935, 0.316], [0.0, 3.74, 0.316], [1.619, 0.935, 2.296], [-1.619, 0.935, 2.296], [0.0, 3.74, 2.296], [-1.619, 2.805, 2.929], [0.0, 0.0, 2.929], [1.619, 2.805, 2.929], [-1.621, 2.801, 4.908], [-0.001, -0.005, 4.905], [1.617, 2.798, 4.904], [1.617, 0.931, 5.537], [-1.622, 0.929, 5.531], [0.001, 3.736, 5.536], [3.235, 3.722, 7.505], [1.611, 0.93, 7.515], [0.006, 3.734, 7.511], [-1.624, 2.792, 8.122], [-0.005, -0.003, 8.151], [1.623, 2.795, 8.156], [-1.551, 2.822, 10.077], [-0.016, 5.535, 10.126], [1.561, 2.827, 10.136], [-0.008, 3.728, 10.753], [-3.239, 3.726, 10.709], [-1.621, 0.927, 10.758], [-3.08, 3.46, 12.558], [-1.735, 1.148, 12.628], [0.03, 3.66, 14.208], [2.416, 2.269, 14.525], [0.057, 0.9, 14.522], [-2.456, 2.366, 14.708], [-3.054, 3.419, 16.686], [1.836, 3.462, 16.684], [-0.624, 4.828, 16.601], [-0.678, 2.013, 16.68], [3.446, 3.396, 18.818], [-1.416, 3.409, 18.806], [0.983, 2.046, 18.777], [0.999, 4.798, 18.809], [0.176, 3.409, 20.933], [0.215, 0.606, 20.911], [-2.235, 2.001, 20.942], [2.616, 2.024, 20.932]]}, "structure_relaxed_in_r2scan": {"lattice_angstrom": [[4.858, 2.805, 0.0], [-4.858, 2.805, 0.0], [2.971, 1.122, 36.121]], "species": ["Zn", "Zn", "Zn", "V", "Zn", "V", "V", "O", "O", "O", "Zn", "Zn", "O", "O", "O", "Zn", "Zn", "Zn", "Zn", "O", "O", "O", "Zn", "Zn", "Zn", "O", "O", "O", "Zn", "Zn", "Zn", "O", "O", "O", "Zn", "Zn", "Zn", "O", "O", "O", "Zn", "Zn", "Zn", "O", "O", "O", "Zn", "Zn", "Zn", "O", "O", "O", "Zn", "Zn", "Zn", "O", "O", "O", "Zn", "Zn", "Zn", "Zn", "Zn", "V", "V", "Zn", "Zn", "Zn", "V", "Zn", "Zn", "Zn", "V", "Zn", "Zn", "Zn"], "cartesian_positions_angstrom": [[-3.535, 0.869, -13.101], [1.364, 0.932, -13.067], [-1.193, 2.309, -13.053], [3.737, 2.346, -12.912], [1.975, 3.825, -10.591], [-0.143, 1.374, -10.816], [-1.53, 3.565, -10.853], [-0.713, -0.392, -11.064], [1.667, 0.956, -10.092], [0.103, 3.098, -9.955], [1.632, 0.951, -8.077], [0.028, 3.708, -8.03], [1.687, 2.818, -7.483], [-1.622, 2.796, -7.485], [-0.024, 0.005, -7.581], [-1.626, 0.978, -8.309], [-1.621, 2.798, -5.506], [-0.01, 0.007, -5.564], [1.642, 2.811, -5.503], [1.609, 0.931, -4.919], [-1.602, 0.936, -4.899], [0.006, 3.751, -4.924], [1.619, 0.935, -2.929], [-1.619, 0.935, -2.929], [0.0, 3.74, -2.929], [-1.619, 2.805, -2.296], [0.0, 0.0, -2.296], [1.619, 2.805, -2.296], [-1.619, 2.805, -0.316], [0.0, 0.0, -0.316], [1.619, 2.805, -0.316], [1.619, 0.935, 0.316], [-1.619, 0.935, 0.316], [0.0, 3.74, 0.316], [1.619, 0.935, 2.296], [-1.619, 0.935, 2.296], [0.0, 3.74, 2.296], [-1.619, 2.805, 2.929], [0.0, 0.0, 2.929], [1.619, 2.805, 2.929], [-1.62, 2.802, 4.915], [0.0, -0.006, 4.912], [1.617, 2.8, 4.911], [1.618, 0.931, 5.527], [-1.621, 0.929, 5.519], [0.001, 3.736, 5.531], [3.235, 3.724, 7.502], [1.613, 0.93, 7.514], [0.007, 3.734, 7.519], [-1.624, 2.79, 8.104], [-0.005, -0.001, 8.128], [1.626, 2.794, 8.135], [-1.555, 2.816, 10.074], [-0.015, 5.541, 10.119], [1.571, 2.825, 10.131], [-0.005, 3.728, 10.708], [-3.237, 3.726, 10.693], [-1.618, 0.925, 10.744], [-3.066, 3.434, 12.547], [-1.731, 1.15, 12.632], [0.05, 3.638, 14.227], [2.437, 2.259, 14.521], [0.069, 0.887, 14.522], [-2.447, 2.374, 14.751], [-3.04, 3.402, 16.711], [1.808, 3.463, 16.68], [-0.632, 4.843, 16.577], [-0.66, 2.034, 16.684], [3.432, 3.409, 18.803], [-1.416, 3.43, 18.827], [0.977, 2.054, 18.804], [0.977, 4.802, 18.825], [0.168, 3.424, 20.954], [0.194, 0.619, 20.924], [-2.252, 2.009, 20.954], [2.608, 2.033, 20.956]]}}], "notes_on_the_results": {"notes": ["at electron barriers under 0.37 eV the Fermi level is inside r²SCAN's own conduction band, whose electrons may hold the barrier up", "the search could add or remove atoms at the chemical potentials given, as if from a reservoir, and the interface energy includes what that gained; had the two crystals been their only source, with pure elements left over, the same cells would give 1.05 J/m², or less if those elements reacted in turn"]}, "run_times": ["structure search with the learned potential PET-MAD, 2 runs (76 to 128 atoms): 297 to 698 s each on 16 vCPUs (AMD EPYC).", "r²SCAN relaxation in our DFT code, 2 runs (76 to 128 atoms): 108 to 146 s each on 16 vCPUs (Intel Xeon).", "r²SCAN single point in our DFT code (128 atoms): 702 s on 16 vCPUs (Intel Xeon).", "r²SCAN single point in our DFT code (76 atoms): 88 s on 16 vCPUs (Intel Xeon)."]}